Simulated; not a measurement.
{"formula": "Tb6OsI10", "space_group": "P-1", "property": "electric field gradients and quadrupole couplings", "method": {"name": "r²SCAN+rVV10", "program": "our DFT code", "known_error": "In our tests on 74 crystals, none a known magnet or with a U, 83 quadrupole couplings lay typically 10% from the measured ones, but small ones can be far off, and in four salts with nearly degenerate d orbitals Fe's Mössbauer splittings were mostly 1.6 to 3 times too large."}, "notes": ["The gradients are for atoms at rest. Vzz is the tensor's principal value of largest size. A coupling is the size of eQVzz/h, for the isotope's tabulated quadrupole moment Q (Stone, IAEA, INDC(NDS)-0833, 2021). A site's number counts its element's sites in the structure's order. The gradients are calculated with harder PAW data than usual, which can change the gradients at elements other than Os by about a tenth.", "Spin–orbit coupling is left out, which can move the gradients at and beside Os and I. In our tests it moved some heavy elements' by next to nothing, and Bi's in Bi₂Se₃ by over half.", "The gradients are those of the magnetic state, whose order, uneven filling of the orbitals or slight distortion can give a site a gradient or an asymmetry that the structure's symmetry forbids. Where it makes a site's atoms differ, the largest is given. An NQR line leaves out the hyperfine field of that order, which would split it.", "Any hyperfine field from the 4f moments of Tb is left out.", "The remaining notes are on the crystal's structure and ground state.", "Tb is calculated as trivalent, with its 4f electrons held in the core, so their moment and levels are left out. Its PAW file is pslibrary's, regenerated with an added f projector that was set by agreement with VASP.", "The ground state leaves out spin–orbit coupling, which may narrow or close its gap.", "r²SCAN+rVV10 can choose the wrong magnetic order, or give one to a crystal that really has none."], "caution": "Some of these results are doubtful; see the notes after them.", "structure": {"cell": {"a": 7.635, "b": 9.559, "c": 9.576, "alpha": 107.63, "beta": 97.19, "gamma": 105.31}, "sites": [["Tb", "2i", 0.0292, 0.7147, 0.9153], ["Tb", "2i", 0.1136, 0.039, 0.7586], ["Tb", "2i", 0.3625, 0.1312, 0.1721], ["Os", "1a", 0, 0, 0], ["I", "2i", 0.0885, 0.3709, 0.8149], ["I", "2i", 0.2028, 0.7302, 0.6403], ["I", "2i", 0.2695, 0.09, 0.4654], ["I", "2i", 0.3633, 0.4623, 0.2771], ["I", "2i", 0.4525, 0.8112, 0.094]], "relaxed_in": "r²SCAN+rVV10", "starting_structure": "a calculated one from the Materials Project"}, "values": {"sites": {"Tb1": {"Vzz_1e21_V_per_m2": null}, "Tb2": {"Vzz_1e21_V_per_m2": null}, "Tb3": {"Vzz_1e21_V_per_m2": null}, "I1": {"Vzz_1e21_V_per_m2": -18.2, "asymmetry": 0.86, "isotope": "127I", "quadrupole_coupling_size_MHz": 303, "highest_NQR_line_MHz": 82.0}, "I2": {"Vzz_1e21_V_per_m2": 4.3, "asymmetry": 0.78, "isotope": "127I", "quadrupole_coupling_size_MHz": 71.6, "highest_NQR_line_MHz": 19.6}, "I3": {"Vzz_1e21_V_per_m2": -18.6, "asymmetry": 0.76, "isotope": "127I", "quadrupole_coupling_size_MHz": 310, "highest_NQR_line_MHz": 85.4}, "I4": {"Vzz_1e21_V_per_m2": -11.1, "asymmetry": 0.44, "isotope": "127I", "quadrupole_coupling_size_MHz": 185, "highest_NQR_line_MHz": 53.5}, "I5": {"Vzz_1e21_V_per_m2": 8.75, "asymmetry": 0.21, "isotope": "127I", "quadrupole_coupling_size_MHz": 146, "highest_NQR_line_MHz": 43.3}}}, "ground_state": {"method": "r²SCAN+rVV10", "program": "our DFT code", "energy_above_hull_meV_per_atom": 0, "magnetic_order_without_4f_moments": "ferromagnetic", "kind_of_order_is_decided_in_this_method": false}, "notes_on_the_results": {"notes": ["In 10²¹ V/m², Vzz comes out as −5.41 (asymmetry 0.62) at Tb1, −5.87 (asymmetry 0.72) at Tb2 and −14.2 (asymmetry 0.46) at Tb3. That isn't given as a value, since the 4f electrons are frozen as a round shell, which leaves out their own gradient.", "By Löwdin's projections, Os's d orbitals hold 7.10 electrons, and dxy + dx²−y² − (dxz + dyz)/2 − dz² is +0.01, with z along the axis of Vzz. These counts move charge from anions to cations, so they compare only between sites with like neighbours, and to about 0.03 electron. A positive imbalance makes Vzz more positive, but uneven p orbitals, which aren't counted, often outweigh it.", "Where the asymmetry is near 1, Vzz's sign and axis say little.", "The remaining notes are on the crystal's structure and ground state.", "The magnetic order is undecided, since no order with opposed spins was tried.", "A further run in VASP shows that spin–orbit coupling may open, close or invert a gap in the ground state.", "In r²SCAN+rVV10, a gap as narrow as this crystal's is often half the real one, or less."]}, "run_times": {"this_property": ["Our DFT code, r²SCAN+rVV10 single point with electric field gradients (17 atoms, 360 k-points, spin-polarised, 800 eV cutoff): 50 min on 32 vCPUs (AMD EPYC).", "Our DFT code, r²SCAN+rVV10 single point with electric field gradients (17 atoms, 175 k-points, spin-polarised, 800 eV cutoff): 11 min on 16 vCPUs (AMD EPYC).", "Our DFT code, r²SCAN+rVV10 single point (17 atoms, 175 k-points, spin-polarised): 6.9 min on 16 vCPUs (AMD EPYC).", "Together these used 32 vCPU-hours."]}}